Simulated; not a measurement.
{"formula": "BaCaMo2O8", "space_group": "I-4m2", "property": "elastic stiffness", "method": {"name": "r²SCAN, from the stresses under small strains with the atoms relaxed, at 0 K", "program": "dft", "known_error": "In our tests of r²SCAN on semiconductors and insulators without moments, the bulk modulus was typically 6% from the measured one (167 crystals), and the shear modulus 4%, mostly too high (57)."}, "notes": ["The remaining notes are on the crystal's structure and ground state.", "In a wide-gap oxide of Ti, V, Nb, Ta, Mo or W, the gap in r²SCAN is typically 0 to 15% below the measured edge of absorption, by our tests."], "caution": "Some of these results are doubtful; see the notes after them.", "structure": {"cell": {"a": 7.733, "c": 6.872}, "sites": [["Ba", "2a", 0, 0, 0], ["Ca", "2c", 0, 0.5, 0.25], ["Mo", "2b", 0, 0, 0.5], ["Mo", "2d", 0, 0.5, 0.75], ["O", "8i", 0.1852, 0, 0.6524], ["O", "8i", 0.3255, 0, 0.0848]], "relaxed_in": "r²SCAN", "starting_structure": "a calculated one from the Alexandria database"}, "values": {"bulk_modulus_GPa": null, "shear_modulus_GPa": null, "young_modulus_GPa": null, "poisson_ratio": null, "elastically_stable": null, "elastic_constants_GPa": null, "density_g_per_cm3": 4.02}, "ground_state": {"method": "r²SCAN", "program": "dft", "energy_above_hull_meV_per_atom": 84, "magnetic_order": "none"}, "notes_on_the_results": {"notes": ["A strain of about 1% moves atoms by up to 0.43 Å, too far for the stresses to be taken as linear in it, so there are no reliable elastic constants. The crystal is very soft along that motion, or unstable. Atoms of the site O2, counting that element's sites in the structure's order, move furthest, one of them roughly along [01−2], under the strain ε₁ = −1%, ε₄ = +1.5% (x along a and y in the plane of a and b).", "A linear fit to the stresses all the same gives, in GPa, C₁₁ = 106, C₁₂ = 12.1, C₁₃ = 40.0, C₃₃ = 142, C₄₄ = 6.1, C₆₆ = 3.5 (atoms relaxed under strains of about 1%, x along a and y in the plane of a and b). Hill's mean of those gives a bulk modulus of 57.9 GPa and a shear modulus of 14.1 GPa. These numbers may be far off, and don't count as results."]}, "run_times": {"this_property": ["r²SCAN relaxation in a fixed cell for the elastic constants, 4 runs (12 atoms, 5×5×5 k-mesh): from 8 s (4 steps) to 36 s (12 steps) on 16 vCPUs (AMD EPYC), summing to 84 s."]}}